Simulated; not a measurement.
{"formula": "SrPdIn2Sn", "space_group": "I4mm", "property": "optical response and colour of a metal", "method": {"name": "r²SCAN", "program": "dft", "known_error": "In our tests on 21 metals, its reflectance near 633 nm missed the measured one by 4 percentage points in the median, but by 19 to 28 in copper, TiN and AuAl₂, and in an earlier test by 38 in VN."}, "notes": ["The spectrum is that of independent particles, without local fields or spin–orbit coupling. The free electrons' damping isn't calculated, but taken as 0.1 eV. The transitions between bands are smeared by 0.1 eV, and their lifetimes, which would smooth peaks and dips, are left out.", "A reflectance is a flat surface's at normal incidence, and the colour is that of its mirror reflection in daylight. They and ε are means over polarisations. The film is free-standing and has that mean ε, and the sunlight is AM1.5G. The sphere is far smaller than the wavelength, and a value for a range is a mean over photon energy.", "The lowest plasmon is taken as the first energy at which ε₁ rises through zero with an ε₂ under 2, or under 5 if that zero is sharp. The strongest peak of energy loss can lie far higher. Over 8 eV ε₁ often grazes zero, so the plasmon can be many eV wide, and another zero could have counted. Its energy hasn't been tested against measurement."], "values": {"unscreened_plasma_energy_of_free_electrons_eV": 5.16, "polarisation_of_plasmon_and_onset": "none, as they are those of the mean ε", "lowest_plasmon_eV": 11.7, "interband_onset_eV": null, "reflectance_percent": {"450 nm": 60, "550 nm": 60, "633 nm": 60, "650 nm": 58}, "permittivity_at_633_nm": {"ε1": -0.19, "ε2": 30}, "interband_ε2": {"0.5 eV": 21, "0.75 eV": 13, "1 eV": 11, "1.25 eV": 19, "1.5 eV": 18, "2 eV": 29, "3 eV": 11, "5 eV": 5.0}, "plasmonic_quality_−ε1/ε2_at_633_nm": 0.01, "colour_CIELAB": {"L*": 82, "a*": 1, "b*": 1, "C*": 1}, "sunlight_absorbed_by_an_opaque_piece_percent": 41, "daylight_through_a_10_nm_film_percent": 20, "width_of_hyperbolic_range_eV": 0.0, "absorption_of_a_small_sphere_in_water_um2_per_um3": {"400 to 700 nm": 15, "700 to 1350 nm": 6.4}, "mean_interband_ε2_from_800_to_2500_nm": 15}, "structure": {"cell": {"a": 4.593, "c": 12.19}, "sites": [["Sr", "2a", 0, 0, 0], ["Pd", "2a", 0, 0, 0.3816], ["In", "4b", 0, 0.5, 0.2632], ["Sn", "2a", 0, 0, 0.5989]], "relaxed_in": "r²SCAN", "starting_structure": "a guess, made by putting other elements into another crystal's structure, and relaxing or resizing it with learned potentials"}, "ground_state": {"method": "r²SCAN", "program": "dft", "energy_above_hull_meV_per_atom": 0, "magnetic_order": "none"}, "notes_on_the_results": {"notes": ["The free electrons' plasma energy is 5.16 eV (5.2 across c and 5.1 along c). The mean ε₁ first rises through zero at 1.06 eV, but with an ε₂ of 15 that is too damped to count as a plasmon. The lowest zero that is sharp, or has little loss, is the plasmon at 11.70 eV.", "Up to 8 eV, the mean ε₂ of the transitions between bands has a local peak of 30 at 1.9 eV. It is already over 1 at 0.3 eV, the lowest energy that is looked at, so no onset is given. A clear window, in which it stays under 1 just above the plasmon, is looked for only where the plasmon lies under 5 eV.", "At 633 nm, by axis, ε is −2.3 + 33i across c and 4.1 + 25i along c. Depending on the polarisation, it reflects 63% across c and 55% along c, a contrast of 8 points.", "Between 0.5 and 5 eV, a small sphere of it in water absorbs with its most prominent peak at 1.01 eV, where its cross-section for each volume is 7.8 μm² per μm³ and ε is −3.8 + 11i for the polarisation that absorbs most. By 5 eV that cross-section has risen further, to 105. The sphere's plasmon needs ε₁ near −3.5 and a small ε₂.", "From 1.93 eV to 2.22 eV, ε₁ is negative for one polarisation and positive for another. But to count as hyperbolic it has to be larger in size than ε₂ in both, and no such range is 0.05 eV wide. Within that stretch it comes nearest at 1.99 eV, where ε is −5.0 + 32i across c and 3.5 + 25i along c."]}, "run_times": {"this_property": ["r²SCAN single point with independent-particle optics (5 atoms, 512 k-points, 46 empty bands): 9.1 min on 4 vCPUs (AMD EPYC)."]}}